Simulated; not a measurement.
{"molecule": "Co(SiH3)(CO)2", "what": "The cross section and rate for the ionisation of dicarbonyl(silyl)cobalt by electrons, with its polarisability, in the gas", "formula": "C2H3CoO2Si", "ligands": {"SiH3": "silyl", "CO": "carbonyl"}, "about": "Each species is calculated as one molecule in vacuum, in its lowest form found. Molecules are chosen to fill series, and some have never been made.", "series": ["The ions of M(SiH3)(CO)2, in the gas", "The ions of Co(CO)2X, in the gas", "The ions of Co(SiH3)(CO)ₙ, in the gas"], "method": {"structure": "The lowest form found of the neutral, a triplet, from starts that the learned potential OrbMol-v2 proposed. It was relaxed in ωB97X-D3(BJ), in PySCF.", "cross_section": "The binary-encounter-Bethe (BEB) model of Kim and Rudd (Phys. Rev. A 50, 3954), a formula with no fitted constant, on the binding and kinetic energies of Hartree–Fock orbitals from PySCF 2.15.1. Those are in def2-TZVP. The level with the largest share (92%) of the orbital that ωB97X-D3(BJ)'s ion lacks is moved to ωB97M-V's vertical ionisation energy, as is any that lies above that, and the others keep Hartree–Fock's energies, which are often too deep. The rates depend strongly on those levels, so they're rougher than the peak. It's the total over all the ions that a collision gives, but leaves out excitation followed by autoionisation. Orbitals of like energies are listed together. Atoms beyond Ne have that basis uncontracted, and SBKJC core potentials, after Huo and Kim (Chem. Phys. Lett. 319, 576). Ionisation from those cores is left out.", "on_G₀W₀'s_levels": "The same sum, on ωB97X-D3(BJ)'s orbitals in that basis, with their binding energies from PySCF's G₀W₀ (density-fitted, by analytic continuation), and with no level moved. Each estimates a band of the photoelectron spectrum, without spin–orbit coupling, though beyond about 20 eV a real band often breaks up into satellites. Levels that DFT puts deeper than 40 eV only keep DFT's energies, and are marked so. A level's make-up is Löwdin's, in the free atoms' orbitals. Each spin has levels of its own, which only roughly stand for the ion's multiplets.", "dipole_and_polarisability": "ωB97M-V without its VV10 term, in PySCF, with all electrons in x2c-TZVPPall and diffuse functions. The polarisability is the electronic part alone, from the dipole in small static fields."}, "checks_against_measurements": ["On 1 measured peak cross section of a transition metal's compound, BEB on Hartree–Fock's levels is off by 0.30 Å² (2.0%), but that is too few to judge. BEB on G₀W₀'s levels is off by 9.7%.", "The rates, and the cross sections away from the peak, aren't checked.", "On 23 measured first photoelectron bands of transition metals' compounds (mostly closed shells), G₀W₀ is off by a mean of 0.25 eV (2.6%) and at most 0.7 eV, which passes the limit of 5% that was set beforehand. Their deeper levels aren't checked.", "On 16 measured polarisabilities (of hydrides, halides, three metallocenes and OsO4), ωB97M-V is off by a mean of 0.31 Å³ (3.6%), which passes the limit of 6% that was set beforehand, as do its trends. It had no case like this one, so this counts as unchecked."], "doubts": ["Some of these results are doubtful; see the notes after them."], "vertical_ionisation_energy_eV": {"ωB97M-V": 8.17, "PBE0-D3(BJ)": 8.24, "r²SCAN-D4": 8.35, "B2GP-PLYP-D3(BJ)": 8.28, "CCSD(T)": 8.26}, "Hartree–Fock_orbitals_[binding_eV,kinetic_eV,electrons]": [[7.6, 68.9, 1, "moved to the ionisation energy"], [8.8, 20.6, 1, "moved to the ionisation energy"], [9.4, 24.4, 1], [12.1, 14.4, 1], [12.1, 16.1, 2], [12.1, 22.1, 1], [14.0, 192.5, 2], [14.8, 108.3, 1], [16.7, 113.5, 1], [16.7, 160.3, 1], [16.9, 187.9, 1], [17.3, 99.7, 1], [17.6, 88.4, 1], [17.7, 53.5, 2], [17.8, 101.3, 1], [18.2, 80.7, 1], [18.3, 18.8, 1], [18.3, 40.6, 1], [18.3, 55.4, 1], [18.7, 53.7, 2], [18.9, 143.4, 1], [19.3, 39.9, 1], [19.8, 106.4, 1], [20.4, 144.3, 1], [22.2, 77.9, 1], [22.8, 69.9, 3], [41.8, 78.2, 4], [77.2, 113.6, 3], [86.2, 116.1, 3], [121.1, 60.0, 1], [128.7, 60.9, 1], [309.9, 436.1, 4], [562.7, 794.4, 4]], "BEB_cross_section_Å²": {"10 eV": 0.426, "12 eV": 0.996, "15 eV": 2.38, "20 eV": 4.57, "30 eV": 8.31, "50 eV": 11.4, "70 eV": 12.2, "100 eV": 12.1, "200 eV": 10.2, "500 eV": 6.35, "1000 eV": 3.97}, "its_peak": {"eV": 80, "Å²": 12.3}, "BEB_rate_coefficient_for_Maxwellian_electrons_m³_per_s": {"kT = 2 eV": {"value": 5.5e-16, "with_the_methods'_highest_and_lowest_ionisation_energies": [5.1e-16, 5.5e-16]}, "kT = 3 eV": {"value": 3.5e-15, "with_the_methods'_highest_and_lowest_ionisation_energies": [3.3e-15, 3.5e-15]}, "kT = 5 eV": {"value": 1.9e-14, "with_the_methods'_highest_and_lowest_ionisation_energies": [1.8e-14, 1.9e-14]}, "kT = 10 eV": {"value": 8.7e-14, "with_the_methods'_highest_and_lowest_ionisation_energies": [8.6e-14, 8.7e-14]}}, "on_G₀W₀'s_levels": {"G₀W₀_levels_[binding_eV,kinetic_eV,electrons,make-up]": [[8.2, 31.2, 1, "50% Si 3p"], [8.4, 35.9, 1, "51% Si 3p"], [9.0, 191.2, 1, "93% Co 3d"], [9.1, 168.8, 1, "81% Co 3d"], [9.2, 145.7, 1, "72% Co 3d"], [10.3, 101.8, 1, "36% Co 3d, 31% H 1s"], [10.5, 202.2, 1, "95% Co 3d"], [10.8, 104.7, 1, "42% Co 3d, 22% Si 3p"], [10.9, 56.7, 1, "48% H 1s, 28% Si 3p"], [10.9, 154.9, 2, "72% Co 3d"], [11.2, 199.6, 1, "90% Co 3d"], [11.3, 22.8, 1, "53% H 1s, 37% Si 3p"], [11.3, 32.7, 1, "50% H 1s, 36% Si 3p"], [15.5, 56.2, 1, "39% C 2s, 28% C 2p"], [15.8, 83.4, 1, "26% Co 3d, 25% C 2s"], [16.5, 39.8, 2, "30% O 2p"], [16.6, 49.4, 2, "48% O 2p, 24% C 2p"], [16.8, 55.3, 2, "68% O 2p, 29% C 2p"], [16.9, 26.5, 1, "29% Si 3s, 22% H 1s"], [17.0, 38.0, 1, "22% Si 3s"], [17.1, 54.5, 4, "66% O 2p, 30% C 2p"], [19.9, 69.9, 3, "51% O 2p, 21% C 2s"], [20.2, 67.2, 1, "48% O 2p, 22% C 2s"], [36.1, 79.5, 4, "57% O 2s"], [67.6, 113.8, 3, "99% Co 3p", "DFT's"], [70.5, 114.9, 3, "99% Co 3p", "DFT's"], [105.7, 59.9, 1, "97% Co 3s", "DFT's"], [108.5, 60.3, 1, "98% Co 3s", "DFT's"], [283.8, 435.4, 4, "99% C 1s", "DFT's"], [526.3, 793.7, 4, "100% O 1s", "DFT's"]], "BEB_cross_section_Å²": {"10 eV": 0.41, "12 eV": 1.21, "15 eV": 2.68, "20 eV": 5.26, "30 eV": 9.49, "50 eV": 13.1, "70 eV": 14.2, "100 eV": 14.2, "200 eV": 12.1, "500 eV": 7.63, "1000 eV": 4.79}, "its_peak": {"eV": 85, "Å²": 14.3}, "BEB_rate_coefficient_for_Maxwellian_electrons_m³_per_s": {"kT = 2 eV": 6e-16, "kT = 3 eV": 3.9e-15, "kT = 5 eV": 2.1e-14, "kT = 10 eV": 1e-13}, "agreement": "Its first level, at 8.23 eV, is 1% above ωB97M-V's vertical ionisation energy. Its peak is 17% above that on Hartree–Fock's levels, and its rate at kT = 3 eV is 12% above theirs."}, "in_ωB97M-V": {"dipole_moment_D": 4.09, "mean_polarisability_Å³": 14.3}, "atoms_in_ωB97X-D3(BJ)_Å": "Co 0.000 0.000 0.000; Si -0.222 -1.706 -1.654; H 1.061 -2.231 -2.218; H -1.012 -1.272 -2.850; H -0.941 -2.922 -1.156; C -1.816 0.368 0.404; O -2.935 0.469 0.530; C 0.981 1.175 1.115; O 1.570 1.875 1.779", "notes_on_the_results": {"doubts": ["The methods disagree on the spin of Co(SiH3)(CO)2: the singlet is lower in r²SCAN-D4 and B2GP-PLYP-D3(BJ), by up to 0.77 eV. The relaxed Co(SiH3)(CO)2 is taken as the triplet in every method.", "In ωB97M-V, Co(SiH3)(CO)2⁺ at the neutral's structure is a mixture of spins (⟨S²⟩ is 1.46, against 0.75 for a pure doublet), and no energy is corrected for that."]}, "run_times": ["ωB97X-D3(BJ) relaxations of a neutral species, with its vibrations, and its single points in four functionals and with spin–orbit coupling, and its ions at that structure, its Hartree–Fock orbitals and its dipole in small fields, in PySCF (9 atoms): 1,281 s on 8 vCPUs (AMD EPYC).", "ωB97X-D3(BJ) single points of a neutral and its cation, with the neutral's Hartree–Fock orbitals and G0W0 levels, in PySCF (9 atoms): 209 s on 4 vCPUs (AMD EPYC)."]}